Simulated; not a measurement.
{"formula": "GaAlAs2", "space_group": "I-42d", "property": "point defect", "of": {"defect": "As on Al's site"}, "method": {"name": "HSE06 supercell at one k-point, with the atoms held where r²SCAN left them after a search in PBEsol, and corrected for its size", "program": "VASP 6.6.1, with our DFT code for the band gap and the permittivities, and pydefect 0.10.1 for the correction"}, "notes": ["Only the nearest neighbours are listed, so longer bonds may be left out.", "The remaining notes are on the crystal's structure and ground state.", "The gap in r²SCAN is typically 20 to 30% too narrow, by our tests."], "caution": "Some of these results are doubtful; see the notes after them.", "structure": {"cell": {"a": 5.672, "c": 11.349}, "sites": [["Ga", "4a", 0, 0, 0], ["Al", "4b", 0, 0, 0.5], ["As", "8d", 0.2501, 0.25, 0.125]], "relaxed_in": "r²SCAN", "starting_structure": "a calculated one from the Alexandria database"}, "values": {"host_band_gap_eV": 2.08, "stable_charges": [2, 1, 0], "transition_levels": [{"charges": "+2/+1", "above_valence_band_eV": 0.61, "below_conduction_band_eV": 1.47}, {"charges": "+1/0", "above_valence_band_eV": 1.03, "below_conduction_band_eV": 1.05}]}, "ground_state": {"method": "r²SCAN", "program": "our DFT code", "energy_above_hull_meV_per_atom": 4, "magnetic_order": "none"}, "notes_on_the_results": {"notes": ["Charges from +2 to −2 were calculated, in a supercell of 48 atoms whose images lie 10.6 Å apart. There, at one mean-value k-point, away from Γ, VASP relaxed 19 defect structures with PBEsol, and then, with r²SCAN, the best at each charge that the defect held. A relaxation stops, often at its first step in the second functional, once it is predicted to gain under 4 meV more in the first or 8 meV in the second, and that gain is counted. One that runs out of steps may have up to 50 meV left. The size correction (after Kumagai and Oba) uses a static permittivity of 11.7.", "VASP then ran HSE06 on five of the defect's structures and on the perfect cell, with the atoms held. Those are the states that were stable in r²SCAN or might become so, and the hybrid hasn't tested any other charge. The valence-band top is the perfect cell's highest level, moved by r²SCAN's step from its k-point to the true top, and the gap of 2.1 eV is HSE06's by our DFT code.", "As the Fermi level rises through the gap, the defect's charge goes from +2 to +1, then 0. (+2/+1) lies 0.61 eV above the valence-band top and 1.47 eV below the conduction-band bottom. (+1/0) lies 1.03 eV above the valence-band top and 1.05 eV below the conduction-band bottom. No negative state was found to be stable in the gap (though the crossing (0/−1) lies only 0.01 eV inside the conduction band).", "Counting from the valence-band top, the study from r²SCAN's energies, in the same gap, has (+2/+1) at 0.47 eV; (+1/0) at 0.92 eV; (0/−2) at 2.01 eV.", "At a charge of +2, it has 4 As at 2.48 Å, where Al had 4 As at 2.46 Å. At a charge of +1, with one unpaired electron and 79% of the atoms' spin on five As, it has 4 As at 2.54 Å, where Al had 4 As at 2.46 Å. At a charge of 0, it has 4 As at 2.58 Å, where Al had 4 As at 2.46 Å.", "Another form of this crystal is 1 meV per atom lower, so this one may be unstable to a distortion that this supercell can't hold."], "on_the_method": {"known_error": "This sort of defect wasn't checked systematically, but donors' levels deeper than 0.1 eV were 0.3 eV from measured ones on average, and anion vacancies' 0.5 eV."}}, "run_times": {"this_property": ["Our DFT code, r²SCAN single point (8 atoms, 75 k-points): 6 s on 4 vCPUs (AMD EPYC).", "Our DFT code, HSE06 single point with band energies (8 atoms, 75 k-points, bands at 3 k-points): 44 s on 16 vCPUs (AMD EPYC).", "Our DFT code, r²SCAN single point with band energies (8 atoms, 5×5×5 k-mesh, bands at 4 k-points): 7 s on 4 vCPUs (AMD EPYC).", "Our DFT code, r²SCAN DFPT Γ-point phonons, permittivity and Born charges with their ground state (8 atoms, 75 k-points, 7×7×7 k-mesh for the density and further k-points of its own for the field's response): 45 s on 16 vCPUs (AMD EPYC).", "pydefect, finite-size charge corrections, 21 runs: 2 to 3 s each on 4 vCPUs (AMD EPYC), summing to 50 s.", "Its runs, timed or not, include those on the perfect crystal, and the semilocal search for the defect's structures."]}}